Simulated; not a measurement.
{"property": "XPS core-level shifts at a defect", "host": "monoclinic HfO₂", "formula": "HfO2", "space_group": "P2_1/c", "defect": "an interstitial Hf", "symbol": "Hf_i(+4)", "charge": 4, "series": ["Core-level shifts of the host's atoms around native defects in monoclinic HfO₂"], "method": "Every value is calculated by DFT, and not measured, in the plane-wave PAW program VASP 6.6.1. The cell has 144 sites, on a lattice from r²SCAN in our DFT code, with one mean-value k-point, a cutoff of 410 eV and the PAW files Hf_sv_GW and O. The start is the lowest state of this charge in an earlier search of many sites, shapes and spins, in r²SCAN and HSE06. Its relaxation is in the meta-GGA r²SCAN, as a closed shell. That state's bonds, charges and core levels are used to choose at most three atoms, within 5.5 Å of the defect. On that structure, r²SCAN, the screened hybrid HSE06 and the GGA PBEsol give each one's binding energy as the difference of two total energies (ΔSCF), without and with a whole core hole. Its electron leaves the cell, the valence electrons relax, and the atoms and the other core electrons are held. The hole has no spin, and there is no spin–orbit coupling. Such an energy holds a constant of the PAW file, so only its shift is given, from a reference in the same supercell. Our own code aligns each cell with the perfect one by its far atoms' core levels, and takes out the potential of a charged defect's images, as Kumagai and Oba's point charges (Phys. Rev. B 89, 195205) in the crystal's calculated static permittivity. Bader charges are from critic2, with the smooth valence density summed in the whole density's basins, so they can differ from all-electron ones. The warm-ups start from neutral atoms' density, which in a charged cell draws a harmless warning from VASP's mixer (BRMIX).", "definitions": "A positive shift is to a higher binding energy. It's that between two peaks of one sample, with one Fermi level, in the limit of few defects. A defect that moves the Fermi level also moves all the peaks together, which isn't counted. A charged defect's own potential is counted, with no screening by free carriers or by a nearby defect of the other sign. The initial-state part is from the Kohn–Sham core level in the ground state, and the screening part is the rest, which is negative where the electrons screen the hole better than at the reference. The final state is the one that an SCF with a closed shell reached, and there are no satellites, widths or intensities. Few atoms lie beside a dilute defect, so a shift doesn't show that its peak could be seen. A small v is a vacancy.", "lab_check": "This method missed its lab check, whose mark was a mean miss of 25%. On 36 shifts of a host's atom with one or two known bonds changed, r²SCAN's mean miss was 0.63 eV, or 56% of the measured shifts' mean size (59% in HSE06 and 52% in PBEsol). Of the 34 that were measured at 0.3 eV or more, it gave 33 the right sign and 1 almost no shift, but it gave the smaller shift of Si–H in silicon the wrong sign. All are lines of O, C, Si, Ge or As, so no metal's line was checked, and none was measured at a lone defect in a bulk crystal. They are of the same bond at a surface, at an interface or in a film, where its strain, screening and charge differ. Our shift was too large in 13 of the 14 where our defect was charged (mostly O–H), and too small in 15 of the 22 where it was neutral. On 6 shifts between two forms of a guest, mostly in heavily doped or implanted samples, r²SCAN's mean miss was 2.55 eV (89%), with every sign right. Most of that miss is from two shifts in SiO₂ between forms of opposite charge, which it made about 2.5 times too large.", "known_error": "In our tests in r²SCAN, a cell about twice as large moved 35 shifts at 16 charged defects by a mean 0.02 eV (1.5% of their mean size) and at most 0.08, and 12 shifts at 6 neutral ones by a mean 0.04 eV (6%) and at most 0.15, at a deep defect in silicon. A cutoff of 600 eV with harder PAW files for the light elements moved 20 shifts by a mean 0.01 eV (0.7%). Like atoms' core levels in the perfect cells differ by up to 0.04 eV, and mostly by under 0.01, so a shift of under 0.1 eV means little. Searching 47 defects again, with three times the random moves, found a state that was over 0.1 eV lower at 5 of their 154 stable charges (3%), all in oxides.", "notes": ["In our tests on a few gas molecules, this PAW file for Hf, with its frozen core, made Hf 4f shifts from the HfO₂ molecule's line about 0.3 eV (19%) larger than all-electron ΔSCF's in PySCF."], "lines": [{"line": "Hf 4f", "atom": "Hf1", "which": "part of the defect itself, on no site of Hf's own or sharing one", "neighbours_in_r²SCAN": "7 O at 1.97 to 2.43 Å and 1 Hf at 2.67 Å", "Bader_charge_in_r²SCAN_e": 2.42, "against": "the line of Hf in the perfect crystal", "shift_eV": {"r²SCAN": 0.65, "HSE06": 0.7, "PBEsol": 0.57}, "agreement_between_methods": "The three methods agree on the sign. They span 0.13 eV, or 20% of their mean size.", "parts_in_r²SCAN_eV": {"initial_state": 0.81, "screening": -0.16}, "alignment_and_images_included_in_r²SCAN_eV": 0.89, "reference_sites_in_r²SCAN": [{"neighbours": "7 O at 2.04 to 2.25 Å", "Bader_charge_e": 2.65}]}, {"line": "O 1s", "atom": "O2", "which": "the O whose bonds the defect changes most, or one of several such, which is on or near a site of its own, 2.0 Å from the nearest part of the defect", "neighbours_in_r²SCAN": "4 Hf at 1.97 to 2.26 Å", "Bader_charge_in_r²SCAN_e": -1.29, "against": "the line of O on the same kind of site in the perfect crystal", "shift_eV": {"r²SCAN": 1.85, "HSE06": 1.94, "PBEsol": 1.78}, "shift_from_the_mean_line_of_all_its_sites_eV": {"r²SCAN": 1.61, "HSE06": 1.68, "PBEsol": 1.54}, "agreement_between_methods": "The three methods agree on the sign. They span 0.16 eV, or 9% of their mean size.", "parts_in_r²SCAN_eV": {"initial_state": 1.89, "screening": -0.04}, "alignment_and_images_included_in_r²SCAN_eV": 0.88, "reference_sites_in_r²SCAN": [{"share": 0.5, "neighbours": "4 Hf at 2.14 to 2.25 Å", "Bader_charge_e": -1.35, "shift_from_the_mean_eV": 0.24}, {"is_this_atom's": true, "share": 0.5, "neighbours": "3 Hf at 2.04 to 2.14 Å", "Bader_charge_e": -1.29, "shift_from_the_mean_eV": -0.24}]}, {"line": "Hf 4f", "atom": "Hf9", "which": "of the Hf at and around the defect, the one with the largest initial-state shift, which is bonded to the defect's own Hf", "neighbours_in_r²SCAN": "7 O at 1.96 to 2.36 Å and 1 Hf at 2.67 Å", "Bader_charge_in_r²SCAN_e": 2.54, "against": "the line of Hf in the perfect crystal", "shift_eV": {"r²SCAN": 0.94, "HSE06": 0.98, "PBEsol": 0.87}, "agreement_between_methods": "The three methods agree on the sign. They span 0.11 eV, or 12% of their mean size.", "parts_in_r²SCAN_eV": {"initial_state": 1.0, "screening": -0.06}, "alignment_and_images_included_in_r²SCAN_eV": 0.86, "reference_sites_in_r²SCAN": [{"neighbours": "7 O at 2.04 to 2.25 Å", "Bader_charge_e": 2.65}]}], "structure_in_r²SCAN": {"shape": "One Hf lies between the sites, with 7 O at 1.97 to 2.43 Å and 1 Hf at 2.67 Å.", "largest_force_eV_per_Å": 0.04, "triplet_above_the_closed_shell_at_this_structure_and_k_point_eV": 3.63, "nearest_and_most_shifted_atoms": {"columns": "atom, x, y and z (Å from the defect's middle), Bader charge (e), and initial-state shift (eV; Hf 4f and O 1s) from its own site in the perfect crystal, or for one of the defect's own atoms from its reference", "rows": ["Hf1 0.000 0.000 0.000 +2.42 +0.81", "O2 1.183 1.490 -0.521 -1.29 +1.89", "O3 0.690 -1.135 -1.478 -1.29 +1.58", "O4 -1.621 1.089 0.622 -1.33 +1.26", "O5 0.173 -1.782 1.071 -1.31 +1.18", "O6 0.646 0.593 1.953 -1.33 +1.35", "O7 -1.057 0.928 -1.823 -1.36 +1.11", "O8 -2.016 -1.347 0.211 -1.36 +1.16", "Hf9 -1.301 -0.472 2.281 +2.54 +1.00", "Hf10 2.616 0.003 -1.357 +2.60 +0.89", "Hf11 -0.644 2.788 -0.788 +2.60 +0.79", "Hf12 -0.657 -2.788 -0.805 +2.63 +0.91", "Hf13 -2.925 -0.024 -1.215 +2.63 +0.66", "O14 2.935 -1.429 0.173 -1.35 +0.80", "Hf15 1.930 2.237 1.407 +2.67 +0.94", "O16 -1.664 -1.605 -2.394 -1.35 +0.68", "O17 -0.290 -1.134 3.826 -1.26 +1.29", "O18 -2.734 -1.653 2.943 -1.31 +1.25"]}, "primitive_cell_Å": ["5.1136 0.0000 -0.0068", "0.0000 5.1816 0.0000", "-0.8647 0.0000 5.2237"], "supercell_matrix": [[-1, 2, -1], [1, 2, 1], [2, -1, -1]], "nearest_image_Å": 12.4}, "run_times": ["r²SCAN relaxation in VASP, with core levels and a triplet's single point (145 atoms): 1,341 s on 16 vCPUs (AMD EPYC).", "r²SCAN relaxation of the perfect cell in VASP, with core levels and Bader charges (144 atoms): 341 s on 16 vCPUs (AMD EPYC).", "r²SCAN single point in VASP, and its Bader charges in critic2, 2 runs (144 to 145 atoms): 241 to 274 s each on 16 vCPUs (AMD EPYC).", "r²SCAN single points without a core hole and with each, in VASP, from a semilocal warm-up, 3 runs (144 to 145 atoms): 580 to 2,251 s each on 16 vCPUs (AMD EPYC).", "HSE06 single point without a core hole, in VASP, from a semilocal warm-up, 2 runs (144 to 145 atoms): 1,096 to 1,725 s each on 16 vCPUs (AMD EPYC, Intel Xeon).", "HSE06 single point with a core hole, in VASP, from a semilocal warm-up, 6 runs (144 to 145 atoms): 1,254 to 2,143 s each on 16 vCPUs (AMD EPYC, Intel Xeon).", "PBEsol single points without a core hole and with each, in VASP, from a semilocal warm-up, 3 runs (144 to 145 atoms): 370 to 641 s each on 16 vCPUs (AMD EPYC).", "PBEsol single point without a core hole, in VASP, from a semilocal warm-up (144 atoms): 222 s on 16 vCPUs (AMD EPYC)."]}